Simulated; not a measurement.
{"material": "amorphous As₂₃Te₇₇", "family": "selector and phase-change alloys", "design": {"base": "Te", "second": "As", "second_percent": 23, "third": null, "third_percent": 0, "fourth": null, "fourth_percent": 0}, "nominal_atomic_percent": {"As": 23.0, "Te": 77.0}, "method": "One cell of this glass. A learned potential (a NEP) made a melt of about 100 atoms at 1400 K. The DFT code then cooled it on r²SCAN+rVV10's own forces, from 1200 to 300 K at 14 K/ps under 0.3 GPa, at Γ, with large-core PAW datasets, a cutoff of 300 eV, a smearing of 0.15 eV, steps of 12 fs and a loose convergence of the electrons. It then relaxed the atoms and the volume at 0 K, with its usual datasets. One cell's values scatter about the glass's. The load was chosen to bring six trial glasses near their measured densities when a learned potential cooled them. So fast a quench leaves more disorder than a real glass has, and the composition may really crystallise or unmix. The DFT code calculated the cells in r²SCAN+rVV10 at Γ, without spin. A cell counts as relaxed if no force is over 0.15 eV/Å. A learned potential proposes how the ions follow a strain or a field, and directions in which it slides are pinned. That can leave one cell's modulus a fifth too high. The moduli are Voigt's averages, an upper bound. Neighbours are counted within 0.4 Å of the sum of their covalent radii but not across four-membered rings, and their means are over the atoms. The mean bond length averages each kind of bond's median. The formation energy is from the elements' crystals, in the same build and at the same cutoff but on their own k-meshes, with no correction. The electrons' responses are plain r²SCAN's. ε∞ and the Born charges are by perturbation theory, on a shifted 2×2×2 mesh. The spectrum is the DFT code's, of independent electrons on a 2×2×2 mesh, with the empty bands raised by HSE06's shift. Tauc's line is fitted where α is 100,000 to 400,000 per cm. The index is at 1550 nm, from that spectrum alone. The index leaves out the defects' absorption, below the Tauc gap or under 0.25 eV in r²SCAN. From that cut up to the foot of the range of Tauc's fit, or to 0.2 eV above the cut if that is higher, ε₂ is capped by a curve of Tauc's form, (1 − cut/E)², which is scaled to meet the spectrum there, so that ε₂ falls to zero with no step. That shape is a choice. The cut, and the share of ε₂ that the cap keeps, are the whole glass's. A nearly gapless cell's index can be a fifth from the others'. In plain r²SCAN this cell's gap is 0.82 eV at Γ, but 0.71 eV on the spectrum's mesh, so a gap at Γ overstates its band gap.", "check_against_measurements": "None of these values has been checked against measurements.", "atoms_in_the_cell": {"As": 24, "Te": 79}, "density_g_per_cm3": 5.309, "youngs_modulus_gpa": null, "mean_coordination": 2.33, "mean_bond_length_angstrom": 2.7, "formation_energy_ev_per_atom": 0.112, "static_dielectric_constant": 21.506, "refractive_index": 3.879, "tauc_gap_ev": 0.866, "bulk_modulus_gpa": null, "shear_modulus_gpa": null, "electronic_dielectric_constant": 13.821, "hse06_gap_between_levels_at_gamma_ev": 1.164, "failures": [], "structure_relaxed_by_dft": {"cubic_cell_side_angstrom": 15.488, "positions_angstrom": {"As": [[12.415, 15.332, 6.262], [6.029, 0.121, 5.732], [14.267, 14.637, 7.741], [13.978, 5.34, 8.124], [3.441, 4.067, 1.366], [1.688, 1.073, 7.14], [8.301, 13.508, 2.907], [4.603, 6.185, 8.04], [13.06, 7.843, 5.663], [14.25, 6.085, 0.14], [4.075, 3.613, 3.707], [1.139, 13.145, 12.134], [4.333, 9.717, 2.412], [0.382, 5.479, 3.051], [12.15, 11.14, 15.293], [5.58, 13.186, 9.835], [1.042, 3.588, 1.599], [13.936, 9.109, 2.504], [15.08, 1.417, 8.361], [4.576, 13.64, 1.979], [1.085, 7.294, 12.432], [0.555, 4.554, 14.835], [14.288, 10.862, 13.964], [13.304, 14.092, 9.969]], "Te": [[2.463, 6.373, 14.47], [5.108, 10.121, 7.04], [3.519, 7.586, 9.974], [4.855, 12.188, 13.742], [7.463, 9.139, 5.01], [6.938, 5.557, 14.625], [10.48, 4.851, 0.769], [6.017, 12.706, 3.987], [4.132, 14.733, 8.276], [7.138, 1.516, 3.733], [7.069, 2.427, 12.919], [4.921, 9.221, 15.382], [10.411, 15.164, 12.528], [14.071, 1.623, 15.307], [7.239, 10.136, 11.248], [0.153, 0.912, 10.897], [7.321, 4.349, 1.626], [12.606, 4.374, 14.467], [2.298, 12.356, 4.703], [5.75, 5.635, 3.475], [9.63, 10.753, 6.023], [10.368, 10.492, 13.42], [7.681, 4.124, 10.703], [2.138, 10.963, 13.008], [12.267, 2.401, 6.725], [8.864, 2.814, 7.434], [0.564, 8.706, 0.878], [3.94, 7.832, 6.058], [9.46, 8.904, 10.138], [10.315, 4.858, 10.95], [2.349, 1.552, 13.821], [11.373, 12.597, 9.013], [15.187, 12.051, 10.194], [7.446, 8.168, 15.394], [2.839, 10.657, 8.638], [12.129, 12.892, 3.244], [8.07, 14.307, 6.853], [2.002, 13.116, 7.501], [9.972, 2.171, 4.936], [11.995, 1.341, 1.622], [0.371, 6.918, 7.202], [7.579, 14.878, 9.468], [11.685, 6.45, 7.394], [6.186, 2.589, 6.856], [14.196, 7.77, 13.593], [8.61, 11.692, 0.945], [0.404, 5.02, 11.269], [13.447, 2.548, 11.305], [11.209, 9.2, 4.386], [2.759, 14.846, 3.499], [13.619, 6.411, 10.476], [2.779, 11.654, 1.67], [11.961, 8.734, 0.745], [11.752, 5.882, 2.988], [7.638, 13.25, 14.418], [14.309, 15.139, 4.379], [8.251, 6.749, 6.196], [14.401, 13.594, 13.685], [12.782, 10.921, 11.805], [5.612, 7.982, 11.762], [3.497, 3.61, 12.276], [13.705, 4.175, 4.021], [0.433, 1.884, 4.942], [0.218, 14.745, 0.344], [9.523, 1.837, 13.959], [4.554, 2.594, 9.907], [7.077, 7.016, 8.631], [4.07, 1.639, 0.495], [2.307, 8.072, 2.937], [11.362, 1.038, 10.266], [7.394, 15.389, 1.346], [10.268, 7.36, 12.284], [2.725, 3.394, 7.923], [14.38, 11.653, 2.15], [12.559, 11.88, 6.636], [2.118, 4.923, 5.016], [4.796, 14.38, 12.048], [11.164, 14.311, 1.052], [14.43, 9.507, 7.134]]}}, "notes_on_the_results": {"why_null": "Values of youngs_modulus_gpa, bulk_modulus_gpa and shear_modulus_gpa that aren't known to be sound are left out."}, "run_times": ["melt and quench on a learned NEP in LAMMPS, and an anneal on PET-MAD-S 1.6, of which only 4 hot melts are used here, 6 runs (97 to 103 atoms): 980 to 1,269 s each on 4 vCPUs (AMD EPYC).", "r²SCAN+rVV10 dynamics in the DFT code, for one of a quench's four stages, 16 runs (97 to 103 atoms): 142 to 230 s each on one H100.", "r²SCAN+rVV10 relaxation, 4 runs (97 to 103 atoms): 447 to 720 s each on 8 vCPUs (AMD EPYC, Intel Xeon).", "r²SCAN optical spectrum and HSE06 levels in the DFT code, 4 runs (97 to 103 atoms): 155 to 479 s each on 16 vCPUs (AMD EPYC, Intel Xeon).", "r²SCAN+rVV10 elastic constants in the DFT code, with the ions' moves proposed by the learned potential PET-MAD-S 1.6, 4 runs (97 to 103 atoms): 260 to 777 s each on 16 vCPUs (AMD EPYC, Intel Xeon).", "r²SCAN response to a field in the DFT code, 3 runs (97 to 103 atoms): 25 to 26 s each on one H100.", "r²SCAN+rVV10 force constants in the DFT code, along moves proposed by the learned potential PET-MAD-S 1.6, 3 runs (97 to 103 atoms): 184 to 257 s each on 16 vCPUs (AMD EPYC, Intel Xeon)."]}